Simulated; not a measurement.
{"material": "amorphous Al₀.₇Ba₀.₃O₁.₃₅ on 4H-SiC", "family": "amorphous insulators on GaN and silicon carbide", "design": {"channel": "4H-SiC", "host": "Al", "guest": "Ba", "share": 0.3, "nitrogen": 0}, "what": "one periodic stack of amorphous Al₀.₇Ba₀.₃O₁.₃₅ and 4H-SiC(0001), with two interfaces", "formula": "Al30Ba13C120H24O70Si120", "method": "Quenched from the melt with the learned potential PET-MAD, and partly relaxed in r²SCAN with the channel's inner planes held. The barriers use this stack's line-up, HSE06 edges for the channel, and dielectric-dependent PBE0 edges for the vibrating glass. The channel is two mirrored halves, whose backs are capped with hydrogen and face each other across a gap.", "check_against_measurements": {"summary": "Barriers for holes were compared with 18 photoemission values from three groups, mostly of simple oxides on GaN. A change of insulator within one group's values was 0.63 eV off, against 1.03 eV for predicting no change, but among the metal oxides alone it was hardly better than predicting no change. Barriers for electrons failed the same check (1.6 eV off, no better than no change), and oxynitrides, the interface's own dipole and the other properties are unchecked.", "properties": {"barrier for holes": {"bar": "missed, with an error in a change of 0.63 eV, where 0.5 was allowed and predicting no change gives 1.03", "least_change_taken_as_resolved": "0.65 eV"}}, "failed": {"barrier for electrons": "an error in a change of 1.63 eV, against a bar of 0.50 and 1.60 for predicting no change"}}, "known_limit": "Against 12 measured cases on GaN and SiC, ten of this method's conduction edges were within about 0.8 eV, as often high as low. MgO's was about 3 eV too low, and that of an oxide of Al and Ti 1.5 eV too high. So a change in the barrier for electrons between insulators was no better than predicting none.", "caveats": ["By our own rule, a cell is partly crystallised if its cations' strongest Bragg peak is over half a perfect crystal's. Glassy ones have 0.15 to 0.4 of it, and some lie between.", "The hybrid's gaps of these glasses can miss those of real films by about 2 eV either way. Silica's is 9.9 eV against a measured 8.9 (Afanas'ev and Stesmans, 2000), and MgO's barriers on GaN are 2.3 eV for holes and 0.1 for electrons, against a measured 1.2 and 2.8 (Supardan and colleagues, 2019)."], "against_photoemission": "This very pair wasn't compared. In the check's Al₂O₃ on 4H-SiC, the insulator's conduction edge over the channel's valence edge is 0.82 eV below one group's measured value, and the barrier for holes is 0.71 eV above one group's measured value. This design may miss by another amount.", "quench_ps": 13.8, "partly_crystallised": false, "strongest_bragg_peak_of_the_cations": 0.245, "barriers_ev": {"electrons": 1.545, "holes": 1.955}, "r2scan_gap_at_one_k_point_ev": 1.726, "largest_force_left_ev_angstrom": 0.176, "structure_from_learned_potential": {"lattice_angstrom": [[9.228, 5.328, 0.0], [-9.228, 5.328, 0.0], [0.0, 0.0, 48.432]], "sites_fractional": [["Si", 0.9979, 0.5044, 0.5653], ["Si", 0.1676, 0.8355, 0.5651], ["Si", 0.0027, 0.003, 0.5669], ["Si", 0.1684, 0.3393, 0.5648], ["Si", 0.3351, 0.6728, 0.565], ["Si", 0.3315, 0.169, 0.5639], ["Si", 0.5021, 0.5087, 0.5642], ["Si", 0.6707, 0.8378, 0.5648], ["Si", 0.5023, 0.0114, 0.5678], ["Si", 0.6665, 0.3393, 0.5634], ["Si", 0.8322, 0.6705, 0.5639], ["Si", 0.8395, 0.1763, 0.5679], ["C", 0.1662, 0.669, 0.5529], ["C", 0.335, 0.0035, 0.5524], ["C", 0.1659, 0.1699, 0.5528], ["C", 0.3352, 0.5054, 0.5518], ["C", 0.5025, 0.8427, 0.5541], ["C", 0.4982, 0.3375, 0.5525], ["C", 0.6675, 0.6702, 0.5511], ["C", 0.8381, 0.0084, 0.5541], ["C", 0.6702, 0.1722, 0.5537], ["C", 0.8332, 0.5042, 0.5518], ["C", 0.0004, 0.8365, 0.5528], ["C", 0.0014, 0.3391, 0.5529], ["Si", 0.1664, 0.6667, 0.5137], ["Si", 0.3339, 0.0002, 0.5136], ["Si", 0.166, 0.1668, 0.5137], ["Si", 0.3336, 0.5009, 0.5133], ["Si", 0.5003, 0.8356, 0.5143], ["Si", 0.4993, 0.3339, 0.5132], ["Si", 0.6666, 0.6671, 0.5129], ["Si", 0.8347, 0.0021, 0.5144], ["Si", 0.6674, 0.1668, 0.5141], ["Si", 0.8335, 0.5006, 0.5131], ["Si", 1.0, 0.8342, 0.5137], ["Si", 0.9999, 0.334, 0.5139], ["C", 0.1667, 0.5, 0.501], ["C", 0.3333, 0.8333, 0.501], ["C", 0.1667, 1.0, 0.501], ["C", 0.3333, 0.3333, 0.501], ["C", 0.5, 0.6667, 0.501], ["C", 0.5, 0.1667, 0.501], ["C", 0.6667, 0.5, 0.501], ["C", 0.8333, 0.8333, 0.501], ["C", 0.6667, 1.0, 0.501], ["C", 0.8333, 0.3333, 0.501], ["C", 0.0, 0.6667, 0.501], ["C", 0.0, 0.1667, 0.501], ["Si", 0.1667, 0.5, 0.4619], ["Si", 0.3333, 0.8333, 0.4619], ["Si", 0.1667, 1.0, 0.4619], ["Si", 0.3333, 0.3333, 0.4619], ["Si", 0.5, 0.6667, 0.4619], ["Si", 0.5, 0.1667, 0.4619], ["Si", 0.6667, 0.5, 0.4619], ["Si", 0.8333, 0.8333, 0.4619], ["Si", 0.6667, 1.0, 0.4619], ["Si", 0.8333, 0.3333, 0.4619], ["Si", 0.0, 0.6667, 0.4619], ["Si", 0.0, 0.1667, 0.4619], ["C", 0.1667, 0.6667, 0.4488], ["C", 0.3333, 0.0, 0.4488], ["C", 0.1667, 0.1667, 0.4488], ["C", 0.3333, 0.5, 0.4488], ["C", 0.5, 0.8333, 0.4488], ["C", 0.5, 0.3333, 0.4488], ["C", 0.6667, 0.6667, 0.4488], ["C", 0.8333, 0.0, 0.4488], ["C", 0.6667, 0.1667, 0.4488], ["C", 0.8333, 0.5, 0.4488], ["C", 0.0, 0.8333, 0.4488], ["C", 0.0, 0.3333, 0.4488], ["Si", 0.1667, 0.6667, 0.4099], ["Si", 0.3333, 0.0, 0.4099], ["Si", 0.1667, 0.1667, 0.4099], ["Si", 0.3333, 0.5, 0.4099], ["Si", 0.5, 0.8333, 0.4099], ["Si", 0.5, 0.3333, 0.4099], ["Si", 0.6667, 0.6667, 0.4099], ["Si", 0.8333, 0.0, 0.4099], ["Si", 0.6667, 0.1667, 0.4099], ["Si", 0.8333, 0.5, 0.4099], ["Si", 0.0, 0.8333, 0.4099], ["Si", 0.0, 0.3333, 0.4099], ["C", 1.0, 0.5, 0.397], ["C", 0.1667, 0.8333, 0.397], ["C", 0.0, 0.0, 0.397], ["C", 0.1667, 0.3333, 0.397], ["C", 0.3333, 0.6667, 0.397], ["C", 0.3333, 0.1667, 0.397], ["C", 0.5, 0.5, 0.397], ["C", 0.6667, 0.8333, 0.397], ["C", 0.5, 1.0, 0.397], ["C", 0.6667, 0.3333, 0.397], ["C", 0.8333, 0.6667, 0.397], ["C", 0.8333, 0.1667, 0.397], ["Si", 1.0, 0.5, 0.3579], ["Si", 0.1667, 0.8333, 0.3579], ["Si", 0.0, 0.0, 0.3579], ["Si", 0.1667, 0.3333, 0.3579], ["Si", 0.3333, 0.6667, 0.3579], ["Si", 0.3333, 0.1667, 0.3579], ["Si", 0.5, 0.5, 0.3579], ["Si", 0.6667, 0.8333, 0.3579], ["Si", 0.5, 1.0, 0.3579], ["Si", 0.6667, 0.3333, 0.3579], ["Si", 0.8333, 0.6667, 0.3579], ["Si", 0.8333, 0.1667, 0.3579], ["C", 0.1667, 0.6667, 0.3449], ["C", 0.3333, 0.0, 0.3449], ["C", 0.1667, 0.1667, 0.3449], ["C", 0.3333, 0.5, 0.3449], ["C", 0.5, 0.8333, 0.3449], ["C", 0.5, 0.3333, 0.3449], ["C", 0.6667, 0.6667, 0.3449], ["C", 0.8333, 0.0, 0.3449], ["C", 0.6667, 0.1667, 0.3449], ["C", 0.8333, 0.5, 0.3449], ["C", 0.0, 0.8333, 0.3449], ["C", 0.0, 0.3333, 0.3449], ["H", 0.1667, 0.6667, 0.3228], ["H", 0.3333, 0.0, 0.3228], ["H", 0.1667, 0.1667, 0.3228], ["H", 0.3333, 0.5, 0.3228], ["H", 0.5, 0.8333, 0.3228], ["H", 0.5, 0.3333, 0.3228], ["H", 0.6667, 0.6667, 0.3228], ["H", 0.8333, 0.0, 0.3228], ["H", 0.6667, 0.1667, 0.3228], ["H", 0.8333, 0.5, 0.3228], ["H", 0.0, 0.8333, 0.3228], ["H", 0.0, 0.3333, 0.3228], ["Si", 0.9972, 0.4974, 0.007], ["Si", 0.1631, 0.8336, 0.9997], ["Si", 0.9959, 0.9966, 0.0002], ["Si", 0.1666, 0.337, 0.0008], ["Si", 0.3367, 0.6681, 0.0008], ["Si", 0.3303, 0.1658, 0.9958], ["Si", 0.4979, 0.4995, 0.0012], ["Si", 0.6652, 0.8331, 0.9991], ["Si", 0.4972, 0.9991, 0.0], ["Si", 0.664, 0.3275, 0.9962], ["Si", 0.8291, 0.6642, 0.0001], ["Si", 0.8327, 0.1631, 0.9975], ["C", 0.1669, 0.6664, 0.0121], ["C", 0.3299, 0.9998, 0.012], ["C", 0.1647, 0.1671, 0.0116], ["C", 0.3322, 0.5014, 0.0142], ["C", 0.4991, 0.8333, 0.0135], ["C", 0.499, 0.3307, 0.0113], ["C", 0.6656, 0.6666, 0.013], ["C", 0.831, 0.9985, 0.0127], ["C", 0.6666, 0.1655, 0.0117], ["C", 0.8294, 0.4969, 0.0121], ["C", 0.9969, 0.8299, 0.0136], ["C", 0.9973, 0.331, 0.0132], ["Si", 0.1675, 0.6674, 0.0526], ["Si", 0.3328, 0.001, 0.0513], ["Si", 0.1671, 0.1667, 0.0512], ["Si", 0.3336, 0.5003, 0.0526], ["Si", 0.5005, 0.8335, 0.0521], ["Si", 0.4994, 0.3316, 0.0509], ["Si", 0.6668, 0.6674, 0.0519], ["Si", 0.8324, 0.9996, 0.0516], ["Si", 0.6664, 0.1663, 0.0511], ["Si", 0.8316, 0.499, 0.0523], ["Si", 0.9995, 0.8333, 0.0521], ["Si", 0.999, 0.3319, 0.0527], ["C", 0.1667, 0.5, 0.0649], ["C", 0.3333, 0.8333, 0.0649], ["C", 0.1667, 1.0, 0.0649], ["C", 0.3333, 0.3333, 0.0649], ["C", 0.5, 0.6667, 0.0649], ["C", 0.5, 0.1667, 0.0649], ["C", 0.6667, 0.5, 0.0649], ["C", 0.8333, 0.8333, 0.0649], ["C", 0.6667, 1.0, 0.0649], ["C", 0.8333, 0.3333, 0.0649], ["C", 0.0, 0.6667, 0.0649], ["C", 0.0, 0.1667, 0.0649], ["Si", 0.1667, 0.5, 0.104], ["Si", 0.3333, 0.8333, 0.104], ["Si", 0.1667, 1.0, 0.104], ["Si", 0.3333, 0.3333, 0.104], ["Si", 0.5, 0.6667, 0.104], ["Si", 0.5, 0.1667, 0.104], ["Si", 0.6667, 0.5, 0.104], ["Si", 0.8333, 0.8333, 0.104], ["Si", 0.6667, 1.0, 0.104], ["Si", 0.8333, 0.3333, 0.104], ["Si", 0.0, 0.6667, 0.104], ["Si", 0.0, 0.1667, 0.104], ["C", 0.1667, 0.6667, 0.117], ["C", 0.3333, 0.0, 0.117], ["C", 0.1667, 0.1667, 0.117], ["C", 0.3333, 0.5, 0.117], ["C", 0.5, 0.8333, 0.117], ["C", 0.5, 0.3333, 0.117], ["C", 0.6667, 0.6667, 0.117], ["C", 0.8333, 0.0, 0.117], ["C", 0.6667, 0.1667, 0.117], ["C", 0.8333, 0.5, 0.117], ["C", 0.0, 0.8333, 0.117], ["C", 0.0, 0.3333, 0.117], ["Si", 0.1667, 0.6667, 0.156], ["Si", 0.3333, 0.0, 0.156], ["Si", 0.1667, 0.1667, 0.156], ["Si", 0.3333, 0.5, 0.156], ["Si", 0.5, 0.8333, 0.156], ["Si", 0.5, 0.3333, 0.156], ["Si", 0.6667, 0.6667, 0.156], ["Si", 0.8333, 0.0, 0.156], ["Si", 0.6667, 0.1667, 0.156], ["Si", 0.8333, 0.5, 0.156], ["Si", 0.0, 0.8333, 0.156], ["Si", 0.0, 0.3333, 0.156], ["C", 1.0, 0.5, 0.1688], ["C", 0.1667, 0.8333, 0.1688], ["C", 0.0, 0.0, 0.1688], ["C", 0.1667, 0.3333, 0.1688], ["C", 0.3333, 0.6667, 0.1688], ["C", 0.3333, 0.1667, 0.1688], ["C", 0.5, 0.5, 0.1688], ["C", 0.6667, 0.8333, 0.1688], ["C", 0.5, 1.0, 0.1688], ["C", 0.6667, 0.3333, 0.1688], ["C", 0.8333, 0.6667, 0.1688], ["C", 0.8333, 0.1667, 0.1688], ["Si", 1.0, 0.5, 0.2079], ["Si", 0.1667, 0.8333, 0.2079], ["Si", 0.0, 0.0, 0.2079], ["Si", 0.1667, 0.3333, 0.2079], ["Si", 0.3333, 0.6667, 0.2079], ["Si", 0.3333, 0.1667, 0.2079], ["Si", 0.5, 0.5, 0.2079], ["Si", 0.6667, 0.8333, 0.2079], ["Si", 0.5, 1.0, 0.2079], ["Si", 0.6667, 0.3333, 0.2079], ["Si", 0.8333, 0.6667, 0.2079], ["Si", 0.8333, 0.1667, 0.2079], ["C", 0.1667, 0.6667, 0.221], ["C", 0.3333, 0.0, 0.221], ["C", 0.1667, 0.1667, 0.221], ["C", 0.3333, 0.5, 0.221], ["C", 0.5, 0.8333, 0.221], ["C", 0.5, 0.3333, 0.221], ["C", 0.6667, 0.6667, 0.221], ["C", 0.8333, 0.0, 0.221], ["C", 0.6667, 0.1667, 0.221], ["C", 0.8333, 0.5, 0.221], ["C", 0.0, 0.8333, 0.221], ["C", 0.0, 0.3333, 0.221], ["H", 0.1667, 0.6667, 0.2431], ["H", 0.3333, 0.0, 0.2431], ["H", 0.1667, 0.1667, 0.2431], ["H", 0.3333, 0.5, 0.2431], ["H", 0.5, 0.8333, 0.2431], ["H", 0.5, 0.3333, 0.2431], ["H", 0.6667, 0.6667, 0.2431], ["H", 0.8333, 0.0, 0.2431], ["H", 0.6667, 0.1667, 0.2431], ["H", 0.8333, 0.5, 0.2431], ["H", 0.0, 0.8333, 0.2431], ["H", 0.0, 0.3333, 0.2431], ["O", 0.5997, 0.3113, 0.8552], ["O", 0.0672, 0.1098, 0.7878], ["Al", 0.9538, 0.9658, 0.766], ["Al", 0.7953, 0.4994, 0.6186], ["O", 0.7923, 0.2752, 0.7417], ["Al", 0.9711, 0.1067, 0.8708], ["Ba", 0.1991, 0.0341, 0.8329], ["O", 0.2432, 0.6175, 0.7737], ["O", 0.48, 0.3231, 0.7479], ["O", 0.7576, 0.6092, 0.8867], ["O", 0.8187, 0.3907, 0.6422], ["Al", 0.5923, 0.3909, 0.7762], ["O", 0.9899, 0.3364, 0.79], ["O", 0.8588, 0.1994, 0.6018], ["O", 0.8148, 0.8638, 0.6936], ["O", 0.8555, 0.1701, 0.9649], ["O", 0.0381, 0.3563, 0.652], ["O", 0.5022, 0.5266, 0.599], ["O", 0.0064, 0.7885, 0.8061], ["Al", 0.4931, 0.2393, 0.7184], ["O", 0.5494, 0.5503, 0.6859], ["O", 0.8308, 0.6643, 0.9662], ["O", 0.4777, 0.3449, 0.8055], ["O", 0.9691, 0.4992, 0.5992], ["O", 0.9388, 0.2113, 0.8947], ["Al", 0.3319, 0.5064, 0.6121], ["O", 0.0115, 0.8401, 0.9185], ["Al", 0.6224, 0.6776, 0.7677], ["Al", 0.4264, 0.4692, 0.8187], ["Al", 0.9193, 0.7848, 0.8868], ["O", 0.1599, 0.1757, 0.8744], ["O", 0.8767, 0.9178, 0.8762], ["O", 0.8135, 0.6534, 0.598], ["Al", 0.8101, 0.9893, 0.7175], ["Ba", 0.9069, 0.401, 0.6962], ["O", 0.6632, 0.7849, 0.6452], ["O", 0.4933, 0.888, 0.9172], ["Ba", 0.3063, 0.9649, 0.9237], ["Al", 0.9118, 0.6843, 0.7771], ["Al", 0.941, 0.358, 0.6238], ["O", 0.784, 0.116, 0.6962], ["O", 0.9779, 0.0578, 0.7337], ["Ba", 0.2484, 0.3755, 0.7569], ["Al", 0.8421, 0.3455, 0.7745], ["O", 0.3355, 0.6627, 0.5985], ["Al", 0.983, 0.8172, 0.9531], ["Al", 0.2054, 0.392, 0.6665], ["O", 0.4977, 0.6178, 0.7402], ["O", 0.3378, 0.4657, 0.9183], ["Al", 0.9809, 0.6714, 0.8346], ["Ba", 0.7433, 0.8126, 0.8306], ["Al", 0.5975, 0.4325, 0.669], ["Ba", 0.1029, 0.1722, 0.9295], ["Ba", 0.899, 0.0556, 0.6476], ["Ba", 0.2202, 0.4486, 0.8723], ["Al", 0.6708, 0.6786, 0.6185], ["Al", 0.6459, 0.7425, 0.6797], ["Al", 0.3065, 0.167, 0.6641], ["O", 0.3371, 0.5334, 0.6464], ["Al", 0.5022, 0.2018, 0.6153], ["O", 0.7734, 0.848, 0.7767], ["Al", 0.1755, 0.9918, 0.6143], ["O", 0.4959, 0.7587, 0.6903], ["O", 0.7176, 0.5768, 0.7696], ["O", 0.3331, 0.1767, 0.6989], ["Ba", 0.4362, 0.8773, 0.7763], ["O", 0.3231, 0.1595, 0.9626], ["O", 0.6489, 0.8306, 0.9655], ["O", 0.3316, 0.1582, 0.5986], ["O", 0.988, 0.9722, 0.9669], ["O", 0.7903, 0.5846, 0.8319], ["O", 0.1754, 0.3679, 0.9677], ["Al", 0.6602, 0.4981, 0.8576], ["O", 0.9353, 0.1277, 0.836], ["O", 0.1835, 0.2229, 0.6581], ["O", 0.5085, 0.5267, 0.8511], ["O", 0.2454, 0.4589, 0.7007], ["O", 0.1417, 0.8197, 0.9661], ["O", 0.0464, 0.7875, 0.8632], ["O", 0.6738, 0.3317, 0.9632], ["O", 0.6421, 0.3539, 0.6956], ["O", 0.2241, 0.994, 0.6483], ["O", 0.668, 0.9583, 0.7399], ["O", 0.079, 0.5818, 0.8283], ["Ba", 0.0961, 0.9302, 0.7091], ["O", 0.6816, 0.3024, 0.7919], ["Al", 0.6691, 0.1084, 0.7259], ["Al", 0.0492, 0.2319, 0.81], ["O", 0.483, 0.5099, 0.9681], ["O", 0.1728, 0.8439, 0.5986], ["O", 0.2327, 0.3722, 0.8173], ["O", 0.6851, 0.8236, 0.5971], ["O", 0.6966, 0.5522, 0.6411], ["Al", 0.5052, 0.8403, 0.9503], ["Al", 0.0949, 0.54, 0.7946], ["Al", 0.3324, 0.5045, 0.9519], ["O", 0.4382, 0.0573, 0.8155], ["O", 0.9485, 0.539, 0.7739], ["O", 0.6541, 0.3472, 0.5978], ["O", 0.0269, 0.0029, 0.6007], ["O", 0.4956, 0.0792, 0.7248], ["O", 0.1804, 0.3554, 0.5983], ["Al", 0.4283, 0.5902, 0.7073], ["O", 0.9944, 0.8294, 0.7532], ["Ba", 0.7277, 0.1641, 0.9223], ["O", 0.5085, 0.6223, 0.7969], ["Al", 0.5556, 0.2381, 0.8219], ["Ba", 0.4141, 0.8178, 0.6459], ["Ba", 0.6097, 0.4757, 0.9286], ["O", 0.5055, 0.0446, 0.6019], ["O", 0.3492, 0.6721, 0.9655], ["O", 0.4797, 0.2694, 0.647], ["O", 0.4888, 0.9813, 0.9665]]}, "structure_after_r2scan": {"lattice_angstrom": [[9.228, 5.328, 0.0], [-9.228, 5.328, 0.0], [0.0, 0.0, 48.432]], "sites_fractional": [["Si", 0.9989, 0.5011, 0.5657], ["Si", 0.1682, 0.8326, 0.5653], ["Si", 0.0039, 0.0002, 0.5672], ["Si", 0.1689, 0.3374, 0.5655], ["Si", 0.3359, 0.6709, 0.5658], ["Si", 0.3324, 0.166, 0.5644], ["Si", 0.5027, 0.5053, 0.5646], ["Si", 0.6699, 0.8336, 0.5661], ["Si", 0.5029, 0.0068, 0.5676], ["Si", 0.6677, 0.3359, 0.5636], ["Si", 0.8337, 0.6677, 0.5642], ["Si", 0.8403, 0.1724, 0.5685], ["C", 0.1669, 0.6664, 0.5532], ["C", 0.3354, 0.0011, 0.5525], ["C", 0.1672, 0.1686, 0.5532], ["C", 0.3359, 0.5034, 0.5522], ["C", 0.5031, 0.8393, 0.5542], ["C", 0.4992, 0.3349, 0.5528], ["C", 0.6683, 0.6678, 0.5516], ["C", 0.8374, 0.004, 0.5548], ["C", 0.6712, 0.1693, 0.5538], ["C", 0.8342, 0.5015, 0.552], ["C", 0.001, 0.834, 0.5528], ["C", 0.0018, 0.3361, 0.5532], ["Si", 0.1665, 0.6662, 0.5139], ["Si", 0.3339, 0.9998, 0.5138], ["Si", 0.1663, 0.1667, 0.5139], ["Si", 0.3337, 0.5006, 0.5136], ["Si", 0.5005, 0.835, 0.5145], ["Si", 0.4993, 0.3335, 0.5135], ["Si", 0.6667, 0.6668, 0.5133], ["Si", 0.8344, 0.0011, 0.5148], ["Si", 0.6678, 0.1664, 0.5143], ["Si", 0.8337, 0.5002, 0.5133], ["Si", 0.9999, 0.8336, 0.5139], ["Si", 1.0, 0.3335, 0.5141], ["C", 0.1667, 0.5, 0.501], ["C", 0.3333, 0.8333, 0.501], ["C", 0.1667, 1.0, 0.501], ["C", 0.3333, 0.3333, 0.501], ["C", 0.5, 0.6667, 0.501], ["C", 0.5, 0.1667, 0.501], ["C", 0.6667, 0.5, 0.501], ["C", 0.8333, 0.8333, 0.501], ["C", 0.6667, 1.0, 0.501], ["C", 0.8333, 0.3333, 0.501], ["C", 0.0, 0.6667, 0.501], ["C", 0.0, 0.1667, 0.501], ["Si", 0.1667, 0.5, 0.4619], ["Si", 0.3333, 0.8333, 0.4619], ["Si", 0.1667, 1.0, 0.4619], ["Si", 0.3333, 0.3333, 0.4619], ["Si", 0.5, 0.6667, 0.4619], ["Si", 0.5, 0.1667, 0.4619], ["Si", 0.6667, 0.5, 0.4619], ["Si", 0.8333, 0.8333, 0.4619], ["Si", 0.6667, 1.0, 0.4619], ["Si", 0.8333, 0.3333, 0.4619], ["Si", 0.0, 0.6667, 0.4619], ["Si", 0.0, 0.1667, 0.4619], ["C", 0.1667, 0.6667, 0.4488], ["C", 0.3333, 0.0, 0.4488], ["C", 0.1667, 0.1667, 0.4488], ["C", 0.3333, 0.5, 0.4488], ["C", 0.5, 0.8333, 0.4488], ["C", 0.5, 0.3333, 0.4488], ["C", 0.6667, 0.6667, 0.4488], ["C", 0.8333, 0.0, 0.4488], ["C", 0.6667, 0.1667, 0.4488], ["C", 0.8333, 0.5, 0.4488], ["C", 0.0, 0.8333, 0.4488], ["C", 0.0, 0.3333, 0.4488], ["Si", 0.1667, 0.6667, 0.4099], ["Si", 0.3333, 0.0, 0.4099], ["Si", 0.1667, 0.1667, 0.4099], ["Si", 0.3333, 0.5, 0.4099], ["Si", 0.5, 0.8333, 0.4099], ["Si", 0.5, 0.3333, 0.4099], ["Si", 0.6667, 0.6667, 0.4099], ["Si", 0.8333, 0.0, 0.4099], ["Si", 0.6667, 0.1667, 0.4099], ["Si", 0.8333, 0.5, 0.4099], ["Si", 0.0, 0.8333, 0.4099], ["Si", 0.0, 0.3333, 0.4099], ["C", 1.0, 0.5, 0.397], ["C", 0.1667, 0.8333, 0.397], ["C", 0.0, 0.0, 0.397], ["C", 0.1667, 0.3333, 0.397], ["C", 0.3333, 0.6667, 0.397], ["C", 0.3333, 0.1667, 0.397], ["C", 0.5, 0.5, 0.397], ["C", 0.6667, 0.8333, 0.397], ["C", 0.5, 1.0, 0.397], ["C", 0.6667, 0.3333, 0.397], ["C", 0.8333, 0.6667, 0.397], ["C", 0.8333, 0.1667, 0.397], ["Si", 1.0, 0.5, 0.3579], ["Si", 0.1667, 0.8333, 0.3579], ["Si", 0.0, 0.0, 0.3579], ["Si", 0.1667, 0.3333, 0.3579], ["Si", 0.3333, 0.6667, 0.3579], ["Si", 0.3333, 0.1667, 0.3579], ["Si", 0.5, 0.5, 0.3579], ["Si", 0.6667, 0.8333, 0.3579], ["Si", 0.5, 1.0, 0.3579], ["Si", 0.6667, 0.3333, 0.3579], ["Si", 0.8333, 0.6667, 0.3579], ["Si", 0.8333, 0.1667, 0.3579], ["C", 0.1667, 0.6667, 0.3449], ["C", 0.3333, 0.0, 0.3449], ["C", 0.1667, 0.1667, 0.3449], ["C", 0.3333, 0.5, 0.3449], ["C", 0.5, 0.8333, 0.3449], ["C", 0.5, 0.3333, 0.3449], ["C", 0.6667, 0.6667, 0.3449], ["C", 0.8333, 0.0, 0.3449], ["C", 0.6667, 0.1667, 0.3449], ["C", 0.8333, 0.5, 0.3449], ["C", 0.0, 0.8333, 0.3449], ["C", 0.0, 0.3333, 0.3449], ["H", 0.1667, 0.6667, 0.3228], ["H", 0.3333, 0.0, 0.3228], ["H", 0.1667, 0.1667, 0.3228], ["H", 0.3333, 0.5, 0.3228], ["H", 0.5, 0.8333, 0.3228], ["H", 0.5, 0.3333, 0.3228], ["H", 0.6667, 0.6667, 0.3228], ["H", 0.8333, 0.0, 0.3228], ["H", 0.6667, 0.1667, 0.3228], ["H", 0.8333, 0.5, 0.3228], ["H", 0.0, 0.8333, 0.3228], ["H", 0.0, 0.3333, 0.3228], ["Si", 0.9969, 0.4966, 0.0069], ["Si", 0.1644, 0.8325, 0.0005], ["Si", 0.9946, 0.9914, 0.9998], ["Si", 0.1661, 0.3371, 0.0008], ["Si", 0.3365, 0.6667, 0.0008], ["Si", 0.3311, 0.1648, 0.9963], ["Si", 0.4971, 0.4983, 0.0011], ["Si", 0.665, 0.832, 0.9993], ["Si", 0.4969, 0.9981, 0.0002], ["Si", 0.6637, 0.3264, 0.9971], ["Si", 0.8282, 0.6617, 0.0008], ["Si", 0.832, 0.162, 0.9968], ["C", 0.1671, 0.6649, 0.0125], ["C", 0.3307, 0.9994, 0.0125], ["C", 0.1632, 0.1651, 0.0111], ["C", 0.3322, 0.5003, 0.0144], ["C", 0.4988, 0.8322, 0.0136], ["C", 0.4985, 0.3305, 0.0117], ["C", 0.6647, 0.6652, 0.0131], ["C", 0.8318, 0.9974, 0.0123], ["C", 0.6664, 0.1638, 0.0118], ["C", 0.8294, 0.4954, 0.0129], ["C", 0.9971, 0.8281, 0.014], ["C", 0.9962, 0.3298, 0.0131], ["Si", 0.1675, 0.6669, 0.0526], ["Si", 0.3329, 0.001, 0.0514], ["Si", 0.1665, 0.1663, 0.0509], ["Si", 0.3337, 0.5003, 0.0525], ["Si", 0.5003, 0.8331, 0.052], ["Si", 0.4993, 0.3316, 0.0509], ["Si", 0.6666, 0.6671, 0.0519], ["Si", 0.8325, 0.9994, 0.0512], ["Si", 0.6665, 0.1658, 0.0509], ["Si", 0.8317, 0.4986, 0.0524], ["Si", 0.9994, 0.833, 0.0522], ["Si", 0.9986, 0.3316, 0.0525], ["C", 0.1667, 0.5, 0.0649], ["C", 0.3333, 0.8333, 0.0649], ["C", 0.1667, 1.0, 0.0649], ["C", 0.3333, 0.3333, 0.0649], ["C", 0.5, 0.6667, 0.0649], ["C", 0.5, 0.1667, 0.0649], ["C", 0.6667, 0.5, 0.0649], ["C", 0.8333, 0.8333, 0.0649], ["C", 0.6667, 1.0, 0.0649], ["C", 0.8333, 0.3333, 0.0649], ["C", 0.0, 0.6667, 0.0649], ["C", 0.0, 0.1667, 0.0649], ["Si", 0.1667, 0.5, 0.104], ["Si", 0.3333, 0.8333, 0.104], ["Si", 0.1667, 1.0, 0.104], ["Si", 0.3333, 0.3333, 0.104], ["Si", 0.5, 0.6667, 0.104], ["Si", 0.5, 0.1667, 0.104], ["Si", 0.6667, 0.5, 0.104], ["Si", 0.8333, 0.8333, 0.104], ["Si", 0.6667, 1.0, 0.104], ["Si", 0.8333, 0.3333, 0.104], ["Si", 0.0, 0.6667, 0.104], ["Si", 0.0, 0.1667, 0.104], ["C", 0.1667, 0.6667, 0.117], ["C", 0.3333, 0.0, 0.117], ["C", 0.1667, 0.1667, 0.117], ["C", 0.3333, 0.5, 0.117], ["C", 0.5, 0.8333, 0.117], ["C", 0.5, 0.3333, 0.117], ["C", 0.6667, 0.6667, 0.117], ["C", 0.8333, 0.0, 0.117], ["C", 0.6667, 0.1667, 0.117], ["C", 0.8333, 0.5, 0.117], ["C", 0.0, 0.8333, 0.117], ["C", 0.0, 0.3333, 0.117], ["Si", 0.1667, 0.6667, 0.156], ["Si", 0.3333, 0.0, 0.156], ["Si", 0.1667, 0.1667, 0.156], ["Si", 0.3333, 0.5, 0.156], ["Si", 0.5, 0.8333, 0.156], ["Si", 0.5, 0.3333, 0.156], ["Si", 0.6667, 0.6667, 0.156], ["Si", 0.8333, 0.0, 0.156], ["Si", 0.6667, 0.1667, 0.156], ["Si", 0.8333, 0.5, 0.156], ["Si", 0.0, 0.8333, 0.156], ["Si", 0.0, 0.3333, 0.156], ["C", 1.0, 0.5, 0.1688], ["C", 0.1667, 0.8333, 0.1688], ["C", 0.0, 0.0, 0.1688], ["C", 0.1667, 0.3333, 0.1688], ["C", 0.3333, 0.6667, 0.1688], ["C", 0.3333, 0.1667, 0.1688], ["C", 0.5, 0.5, 0.1688], ["C", 0.6667, 0.8333, 0.1688], ["C", 0.5, 1.0, 0.1688], ["C", 0.6667, 0.3333, 0.1688], ["C", 0.8333, 0.6667, 0.1688], ["C", 0.8333, 0.1667, 0.1688], ["Si", 1.0, 0.5, 0.2079], ["Si", 0.1667, 0.8333, 0.2079], ["Si", 0.0, 0.0, 0.2079], ["Si", 0.1667, 0.3333, 0.2079], ["Si", 0.3333, 0.6667, 0.2079], ["Si", 0.3333, 0.1667, 0.2079], ["Si", 0.5, 0.5, 0.2079], ["Si", 0.6667, 0.8333, 0.2079], ["Si", 0.5, 1.0, 0.2079], ["Si", 0.6667, 0.3333, 0.2079], ["Si", 0.8333, 0.6667, 0.2079], ["Si", 0.8333, 0.1667, 0.2079], ["C", 0.1667, 0.6667, 0.221], ["C", 0.3333, 0.0, 0.221], ["C", 0.1667, 0.1667, 0.221], ["C", 0.3333, 0.5, 0.221], ["C", 0.5, 0.8333, 0.221], ["C", 0.5, 0.3333, 0.221], ["C", 0.6667, 0.6667, 0.221], ["C", 0.8333, 0.0, 0.221], ["C", 0.6667, 0.1667, 0.221], ["C", 0.8333, 0.5, 0.221], ["C", 0.0, 0.8333, 0.221], ["C", 0.0, 0.3333, 0.221], ["H", 0.1667, 0.6667, 0.2431], ["H", 0.3333, 0.0, 0.2431], ["H", 0.1667, 0.1667, 0.2431], ["H", 0.3333, 0.5, 0.2431], ["H", 0.5, 0.8333, 0.2431], ["H", 0.5, 0.3333, 0.2431], ["H", 0.6667, 0.6667, 0.2431], ["H", 0.8333, 0.0, 0.2431], ["H", 0.6667, 0.1667, 0.2431], ["H", 0.8333, 0.5, 0.2431], ["H", 0.0, 0.8333, 0.2431], ["H", 0.0, 0.3333, 0.2431], ["O", 0.6253, 0.2347, 0.8575], ["O", 0.0898, 0.0358, 0.7884], ["Al", 0.9741, 0.8969, 0.7661], ["Al", 0.8036, 0.4908, 0.6183], ["O", 0.8017, 0.227, 0.7418], ["Al", 0.9916, 0.0327, 0.8733], ["Ba", 0.2211, 0.9663, 0.8336], ["O", 0.2723, 0.549, 0.7763], ["O", 0.5014, 0.2536, 0.7495], ["O", 0.7782, 0.5354, 0.8881], ["O", 0.8263, 0.3834, 0.643], ["Al", 0.6163, 0.3169, 0.7776], ["O", 0.013, 0.2667, 0.7905], ["O", 0.8611, 0.192, 0.6025], ["O", 0.8363, 0.8205, 0.6949], ["O", 0.8544, 0.1682, 0.9642], ["O", 0.0477, 0.3485, 0.653], ["O", 0.502, 0.5198, 0.5995], ["O", 0.0198, 0.7171, 0.8067], ["Al", 0.5115, 0.1969, 0.7163], ["O", 0.5595, 0.52, 0.6856], ["O", 0.8291, 0.6564, 0.9671], ["O", 0.5024, 0.2668, 0.8073], ["O", 0.9705, 0.4918, 0.5998], ["O", 0.9514, 0.1493, 0.8925], ["Al", 0.3336, 0.5057, 0.6125], ["O", 0.0144, 0.7881, 0.9192], ["Al", 0.6457, 0.6038, 0.7674], ["Al", 0.4512, 0.3923, 0.8196], ["Al", 0.9328, 0.7167, 0.8875], ["O", 0.1767, 0.0929, 0.8815], ["O", 0.8813, 0.8423, 0.8762], ["O", 0.8167, 0.6478, 0.5984], ["Al", 0.8363, 0.9468, 0.7191], ["Ba", 0.9144, 0.372, 0.6984], ["O", 0.6832, 0.7741, 0.6468], ["O", 0.5019, 0.8885, 0.9173], ["Ba", 0.3052, 0.9622, 0.9224], ["Al", 0.9375, 0.6173, 0.7766], ["Al", 0.9488, 0.3499, 0.6245], ["O", 0.8169, 0.0782, 0.6974], ["O", 0.0017, 0.0018, 0.7354], ["Ba", 0.2751, 0.3134, 0.7558], ["Al", 0.8666, 0.2802, 0.775], ["O", 0.3378, 0.6618, 0.5993], ["Al", 0.9848, 0.8005, 0.9532], ["Al", 0.2195, 0.39, 0.667], ["O", 0.5197, 0.5662, 0.7408], ["O", 0.3306, 0.4535, 0.918], ["Al", 0.9995, 0.6005, 0.8353], ["Ba", 0.7674, 0.7376, 0.8302], ["Al", 0.614, 0.4086, 0.6683], ["Ba", 0.1094, 0.1679, 0.9332], ["Ba", 0.9211, 0.0444, 0.6494], ["Ba", 0.2189, 0.3831, 0.8697], ["Al", 0.6745, 0.6672, 0.6186], ["Al", 0.6658, 0.7131, 0.6803], ["Al", 0.3124, 0.1523, 0.6655], ["O", 0.3458, 0.5352, 0.647], ["Al", 0.5061, 0.1919, 0.6149], ["O", 0.7908, 0.7786, 0.7757], ["Al", 0.1771, 0.9854, 0.6146], ["O", 0.5223, 0.7349, 0.6933], ["O", 0.7426, 0.5044, 0.7697], ["O", 0.3423, 0.1451, 0.7001], ["Ba", 0.4759, 0.8018, 0.7802], ["O", 0.3249, 0.1589, 0.9631], ["O", 0.6493, 0.8306, 0.9659], ["O", 0.3345, 0.1528, 0.5993], ["O", 0.9863, 0.9572, 0.9665], ["O", 0.8102, 0.5056, 0.8332], ["O", 0.1751, 0.373, 0.968], ["Al", 0.6824, 0.4221, 0.8591], ["O", 0.9795, 0.063, 0.8378], ["O", 0.2046, 0.225, 0.6592], ["O", 0.5296, 0.4483, 0.8523], ["O", 0.261, 0.4434, 0.7019], ["O", 0.1465, 0.8172, 0.9671], ["O", 0.0597, 0.7189, 0.8637], ["O", 0.6726, 0.3312, 0.9643], ["O", 0.6565, 0.3299, 0.6953], ["O", 0.2111, 0.9814, 0.6493], ["O", 0.6953, 0.9222, 0.7413], ["O", 0.1006, 0.5123, 0.8295], ["Ba", 0.1172, 0.8821, 0.7082], ["O", 0.7088, 0.2317, 0.7938], ["Al", 0.6871, 0.0612, 0.7245], ["Al", 0.076, 0.1614, 0.8098], ["O", 0.4802, 0.5072, 0.968], ["O", 0.172, 0.8383, 0.5987], ["O", 0.2583, 0.3003, 0.8175], ["O", 0.6762, 0.8129, 0.5986], ["O", 0.7001, 0.5363, 0.6408], ["Al", 0.5067, 0.8417, 0.9507], ["Al", 0.1193, 0.4711, 0.7957], ["Al", 0.332, 0.5041, 0.9512], ["O", 0.4665, 0.981, 0.818], ["O", 0.9776, 0.4741, 0.7747], ["O", 0.6571, 0.3405, 0.5981], ["O", 0.0299, 0.9991, 0.6009], ["O", 0.5221, 0.0386, 0.7153], ["O", 0.18, 0.355, 0.599], ["Al", 0.4471, 0.5623, 0.7086], ["O", 0.0165, 0.7627, 0.7526], ["Ba", 0.7388, 0.1423, 0.9155], ["O", 0.5356, 0.5421, 0.7971], ["Al", 0.5827, 0.1631, 0.8237], ["Ba", 0.459, 0.8201, 0.6486], ["Ba", 0.6078, 0.4614, 0.9296], ["O", 0.5076, 0.0363, 0.6018], ["O", 0.3504, 0.6716, 0.9654], ["O", 0.4867, 0.2447, 0.6481], ["O", 0.4861, 0.9786, 0.9669]]}, "definitions": "The barrier for holes is the channel's valence edge less the insulator's, and that for electrons is the insulator's conduction edge less the channel's. By our own rule, the glass's valence edge passes over one filled level for every 20 anions, which in oxides usually puts it 0.2 to 0.7 eV under the highest, and with nitrogen can put it further. Its conduction edge passes over up to as many empty levels that are spread over fewer than ten atoms.", "run_times": ["r²SCAN and HSE06 on the channel's crystal (8 atoms): 8 s on 16 vCPUs (Intel Xeon).", "melt, quench and vibrations of the glass with PET-MAD, 6 runs (113 atoms): 2,068 to 2,404 s each on 4 vCPUs (AMD EPYC).", "r²SCAN relaxation of the glass in the DFT code, 6 runs (113 atoms): 82 to 566 s each on 16 vCPUs (AMD EPYC, Intel Xeon).", "levels of the glass in the DFT code, once with HSE06 and twice with dielectric-dependent PBE0, 6 runs (113 atoms): 191 to 812 s each on 16 vCPUs (AMD EPYC, Intel Xeon).", "melt and quench of the insulator on the channel with PET-MAD, 10 runs (281 atoms): 620 to 1,746 s each on 16 vCPUs (AMD EPYC, Intel Xeon).", "r²SCAN relaxation of the stack in the DFT code, 10 runs (377 atoms): 196 to 502 s each on 16 vCPUs (Intel Xeon)."]}